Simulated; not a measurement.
{"formula": "Ca4IrBi", "space_group": "C2/c", "property": "Bader charges", "method": {"name": "r²SCAN, with Bader's analysis of the density", "program": "our DFT code", "known_error": "In our tests on over 100 crystals, our DFT code's and VASP's mean charges of an element differed by 0.01 e in the median, and by about 0.3 e at most, in perchlorates, where our DFT code's match a calculation with all the electrons."}, "notes": ["A Bader charge is not an oxidation state: in a salt it's usually smaller, and in an alloy it also counts how the atoms share the space.", "Our own script averages the atoms' charges, and gives any maximum of the density on a bond between two like atoms of a non-metal or metalloid to those atoms.", "The values leave out spin–orbit coupling."], "caution": "Some of these results are doubtful; see the notes after them.", "structure": {"cell": {"a": 9.386, "b": 14.015, "c": 6.319, "beta": 117.31}, "sites": [["Ca", "8f", 0.1122, 0.1655, 0.0735], ["Ca", "8f", 0.2237, 0.4386, 0.317], ["Ir", "4e", 0, 0.0009, 0.25], ["Bi", "4e", 0, 0.6348, 0.25]], "relaxed_in": "r²SCAN", "starting_structure": "a calculated one from the Alexandria database"}, "values": {"mean_charges_e": null}, "ground_state": {"method": "r²SCAN", "program": "our DFT code", "energy_above_hull_meV_per_atom": 36, "magnetic_order": "ferromagnetic", "kind_of_order_is_decided_in_this_method": false}, "notes_on_the_results": {"notes": ["A run for this analysis departs from the ground state's: a moment differs by 0.20 μB. So one of the two isn't converged, or they are in different states. For that reason its figures, which follow, don't count as the crystal's values.", "Bader charges, in e, as each element's mean: Ca +1.23, Ir −2.66 and Bi −2.25.", "The atoms' regions have mean volumes, in Å³, of: Ca 18.5, Ir 46.0 and Bi 64.5.", "The remaining notes are on the crystal's structure and ground state.", "The magnetic order is undecided, since a rougher run with opposed spins, which are slight within the atomic spheres, ended near or below parallel spins and wasn't followed up. DFT often gives a metal weak moments that the real one lacks, so this one's may not be real."]}, "run_times": {"this_property": ["Our DFT code, r²SCAN single point with Bader charges, 2 runs (12 atoms, 288 k-points, spin-polarised): 46 to 50 s each on 16 vCPUs (AMD EPYC)."]}}